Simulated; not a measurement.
{"formula": "Hf2Ru5B2Sb", "space_group": "P4/mbm", "property": "Mössbauer parameters", "of": {"nucleus": "99Ru"}, "method": {"name": "r²SCAN", "program": "dft", "known_error": "In our tests its isomer shifts missed 11 measured ones by 0.06 mm/s on average, of a range of 1.9."}, "notes": ["The parameters are for atoms at rest. Velocities are for the γ ray of 89.4 keV. The coupling is eQVzz, for the excited level's tabulated quadrupole moment Q of +231 mb (Stone, IAEA, INDC(NDS)-0833, 2021). A site's number counts its element's sites in the structure's order.", "The isomer shift is against Ru metal, from the density at the nucleus by a straight line that is fitted to the measured shifts of 11 sites. Four of those are complex ions, which we calculated in salts of our own choice. We haven't compared this nucleus's calculated couplings with measured ones.", "Spin–orbit coupling is left out, which can move the gradients at and beside Hf and Sb. In our tests it moved some heavy elements' by next to nothing, and Bi's in Bi₂Se₃ by over half."], "values": {"sites": {"Ru1": {"isomer_shift_mm_per_s": -0.14, "quadrupole_coupling_mm_per_s": 0.61, "Vzz_1e21_V_per_m2": 7.82, "asymmetry": 0.21, "Vzz_axis": "along c"}, "Ru2": {"isomer_shift_mm_per_s": -0.37, "quadrupole_coupling_mm_per_s": 0.4, "Vzz_1e21_V_per_m2": 5.19, "asymmetry": 0.51, "Vzz_axis": "along c"}}, "mean_isomer_shift_mm_per_s": -0.32}, "structure": {"cell": {"a": 9.437, "c": 3.088}, "sites": [["Hf", "4g", 0.1751, 0.6751, 0], ["Ru", "2c", 0, 0.5, 0.5], ["Ru", "8j", 0.0707, 0.2196, 0.5], ["B", "4g", 0.379, 0.879, 0], ["Sb", "2a", 0, 0, 0]], "relaxed_in": "r²SCAN", "starting_structure": "a guess, made by putting other elements into another crystal's structure, and relaxing or resizing it with learned potentials"}, "ground_state": {"method": "r²SCAN", "program": "dft", "energy_above_hull_meV_per_atom": 0, "magnetic_order": "none"}, "notes_on_the_results": {"notes": ["At Ru2, a coarser mesh of k-points changes the quadrupole coupling by 0.05 mm/s.", "By Löwdin's projections, Ru1's d orbitals hold 7.25 electrons, and dxy + dx²−y² − (dxz + dyz)/2 − dz² is +0.12, with z along the axis of Vzz; Ru2's d orbitals hold 7.43 electrons, and dxy + dx²−y² − (dxz + dyz)/2 − dz² is +0.07, with z along the axis of Vzz. These counts move charge from anions to cations, so they compare only between sites with like neighbours, and to about 0.03 electron. A positive imbalance makes Vzz more positive, but uneven p orbitals, which aren't counted, often outweigh it."]}, "run_times": {"this_property": ["r²SCAN single point with electric field gradients, 2 runs (20 atoms): 14 s (700 k-points) and 26 s (324 k-points) on 16 vCPUs.", "r²SCAN single point (20 atoms, 324 k-points): 28 s on 16 vCPUs (Intel Xeon).", "Together these used 18 vCPU-minutes."]}}